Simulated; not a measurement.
{"formula": "Sr4Hf3O10", "space_group": "I4/mmm", "property": "Seebeck coefficient against doping and temperature", "of": {"carriers": "electrons"}, "method": {"name": "Boltzmann equation at a constant relaxation time, on HSE06's bands with spin–orbit coupling, as our own script fitted them to its levels and r²SCAN's", "program": "The DFT code and BoltzTraP2 26.3.1", "known_error": "In our only tests with gaps over 1 eV in r²SCAN, on three oxides and TiCoSb, whose gaps reach 2.2 eV, it fell short of all 14 measured coefficients, typically by a third. Our checks add no k-points between the lines that a note describes, so a value can occasionally be off by several times what they show, above all where many bands cross near an edge, as in a supercell."}, "notes": ["Each mass is that of one parabolic band with as many electrons and the same conductivity or Seebeck coefficient.", "While one sign of carrier conducts, the coefficient depends on how the relaxation time changes with energy, and not on its length. The second set of values has scattering in proportion to the density of states, which in doped crystals missed measurements by more, nearly always falling short, and sometimes had the wrong sign.", "Doping only moves the Fermi level in the static crystal's bands, which is crude at 10²¹ per cm³. Phonon drag and polarons are left out, and whether the crystal can be so doped or so heated isn't calculated.", "The remaining notes are on the crystal's structure and ground state.", "The gap in r²SCAN is typically 20 to 30% too narrow, by our tests."], "caution": "Some of these results are doubtful; see the notes after them.", "values": {"net_doping_per_cm3": [1e+18, 1e+19, 1e+20, 1e+21], "seebeck_coefficient_microvolt_per_K": {"300 K": [-453, -256, -87, -32], "600 K": [-534, -337, -154, -65], "900 K": [-591, -394, -206, -96]}, "seebeck_coefficient_with_scattering_by_density_of_states_microvolt_per_K": {"300 K": [-428, -234, -49, 12], "600 K": [-493, -295, -105, 6], "900 K": [-533, -335, -143, -10]}, "seebeck_coefficient_by_axis_microvolt_per_K": {"a": {"300 K": [-454, -257, -87, -31], "600 K": [-534, -337, -153, -62], "900 K": [-589, -392, -204, -94]}, "c": {"300 K": [-382, -187, null, -55], "600 K": [-532, -343, null, -105], "900 K": [-704, -510, -347, -139]}}, "conductivity_over_relaxation_time_1e18_per_ohm_m_s": {"300 K": [0.054, 0.54, 5.3, 36], "600 K": [0.053, 0.52, 5.1, 36], "900 K": [0.049, 0.49, 4.8, 35]}, "conductivity_over_relaxation_time_by_axis_1e18_per_ohm_m_s": {"a": {"300 K": [0.079, 0.79, 8.0, 50], "600 K": [0.078, 0.78, 7.6, 50], "900 K": [0.073, 0.73, 7.0, 50]}, "c": {"300 K": [0.0026, 0.023, null, 6.9], "600 K": [0.0017, 0.016, null, 6.3], "900 K": [0.0021, 0.021, 0.23, 5.9]}}, "fermi_level_above_the_conduction_band_bottom_eV": {"300 K": [-0.07, -0.01, 0.1, 0.42], "600 K": [-0.2, -0.07, 0.08, 0.41], "900 K": [-0.34, -0.16, 0.04, 0.38]}, "conductivity_mass_in_electron_masses": {"300 K": [0.52, 0.52, 0.53, 0.79], "600 K": [0.54, 0.54, 0.55, 0.79], "900 K": [0.57, 0.57, 0.59, 0.8]}, "seebeck_mass_in_electron_masses": {"300 K": [0.73, 0.72, 0.66, 1.1], "600 K": [0.69, 0.68, 0.68, 1.1], "900 K": [0.71, 0.71, 0.73, 1.1]}, "highest_power_factor_over_relaxation_time_1e10_W_per_m_K2_s": {"300 K": 4.5, "600 K": 15, "900 K": 33}, "doping_at_that_power_factor_per_cm3": {"300 K": 4e+19, "600 K": 1e+21, "900 K": 1e+21}, "seebeck_coefficient_at_that_power_factor_microvolt_per_K": {"300 K": -151, "600 K": -65, "900 K": -96}, "with_a_coefficient_of_at_least_100_microvolt_per_K": {"highest_power_factor_over_relaxation_time_1e10_W_per_m_K2_s": {"600 K": 12, "900 K": 30}, "doping_at_that_power_factor_per_cm3": {"600 K": 1e+20, "900 K": 8e+20}, "seebeck_coefficient_at_that_power_factor_microvolt_per_K": {"600 K": -136, "900 K": -100}}, "gap_of_these_bands_eV": 5.27}, "structure": {"cell": {"a": 4.112, "c": 29.123}, "sites": [["Sr", "4e", 0, 0, 0.2957], ["Sr", "4e", 0, 0, 0.4303], ["Hf", "2a", 0, 0, 0], ["Hf", "4e", 0, 0, 0.1424], ["O", "4c", 0, 0.5, 0], ["O", "4e", 0, 0, 0.0708], ["O", "4e", 0, 0, 0.2132], ["O", "8g", 0, 0.5, 0.1409]], "relaxed_in": "r²SCAN", "starting_structure": "a calculated one from the Materials Cloud three-dimensional crystals database, as copied in the data set Massive Atomic Diversity"}, "ground_state": {"method": "r²SCAN", "program": "dft", "energy_above_hull_meV_per_atom": 30, "magnetic_order": "none"}, "notes_on_the_results": {"notes": ["The bands are r²SCAN's, corrected by a fit to HSE06's own levels at 36 k-points. Near the edges the fit misses a point that is left out of it by about 8 meV, on average.", "The bands have a gap of 5.27 eV, against a gap of 4.27 eV in r²SCAN with spin–orbit coupling.", "The sums count the calculated bands' states within 1.2 eV of the band edges, with BoltzTraP2's limit on the Fermi function's argument (fd._FD_XMAX) set to 60. For the second set, our script finds the mean squared velocity at each energy in bins of 0.005 meV, on up to eight randomly shifted k-meshes.", "BoltzTraP2 interpolated the bands from 158 k-points that symmetry leaves distinct, and misses further points near the edges by about 2 meV. The crystal's lattice planes lie up to 14.6 Å apart, so each k-point near a band edge was put on a line of 12 across the zone, at right angles to those planes. As a check, the sums were repeated with lines of half as many, and with a Fourier series that is smoother from one line to the next, each time with other random shifts. That changes the given tables of Seebeck coefficients and conductivities by 3% or less, with a coefficient's size taken as at least 86 μV/K and at most 500. The values along an axis are null wherever it conducts under 2% as well as the best, since the fit's errors of a few meV can exceed the bands' own dispersion along it.", "The values without an axis are for grains of all orientations side by side. It can conduct under 5% as well along c as it does at best, so the coefficient there is of little use.", "The highest power factor is sought among the dopings of 10¹⁷ to 10²¹ per cm³ that give the coefficient the carriers' own sign, and leave the Fermi level within 0.5 eV of the gap. At 600 and 900 K it is still rising at one of those limits. At 600 and 900 K its coefficient is under 100 μV/K in size, so the carriers' own conduction of heat would leave a poor thermoelectric.", "The remaining notes are on the crystal's structure and ground state.", "Another structure of this formula, one from the Materials Project in space group Cmce, lies 20 meV per atom below the crystal."]}, "run_times": {"this_property": ["r²SCAN+SOC single point with band energies, 7 runs (17 atoms, 49 k-points): from 31 s (bands at 4 k-points) to 2.1 min (bands at 54 k-points) on 16 vCPUs, summing to 9.1 min.", "Gaussian-process model of a hybrid's correction to the bands, 3 runs: 1 to 2 s each on 4 vCPUs (AMD EPYC), summing to 4 s.", "HSE06+SOC single point with band energies, 4 runs (17 atoms, 25 k-points, light settings): from 3.4 min (bands at 6 k-points) to 10 min (bands at 9 k-points) on 32 vCPUs (AMD EPYC), summing to 26 min.", "BoltzTraP2, band interpolation and Boltzmann transport, 3 runs (17 atoms, 21 bands): from 30 s (158 irreducible k-points) to 40 s (93 irreducible k-points) on 4 vCPUs (AMD EPYC), summing to 1.8 min.", "Together these used 16 vCPU-hours."]}}